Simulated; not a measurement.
{"step": "AlCl3* → AlCl2* + Cl*", "covered_by": "Cu*, 32 in the cell, or 21.9 a nm²", "face": "θ-CuAl₂(001)", "about": "Part of a network of reactions for the thermal atomic layer deposition of CuAl2 on itself. The slab was cut from the crystal at rev-vdW-DF2's lattice (a = 6.044, c = 4.870 Å), and is 7.1 Å thick, with its lowest 55% of atoms held and Al outermost. In rev-vdW-DF2 it had the lowest surface energy of 29 endings of 9 low-index faces that aren't polar, each in its smallest cell, at chemical potentials midway between those of the film's equilibria with its two neighbouring solids. In rev-vdW-DF2's tests of this slab with Cl, CO and an adatom, a finer k-mesh than the energies' moved an energy of adsorption by up to 0.07 eV (5.8%), a wider cell (where the site was the same) by 0.02 eV (1.8%), and more held layers by 0.10 eV (8.0%), where the percentages are of those energies' mean size. The film is taken to be this form of the crystal, though it may grow in another, or be amorphous.", "method": "Plane-wave PAW DFT in our DFT code. rev-vdW-DF2 made the structures and vibrations, from starts that learned potentials proposed, and r²SCAN+rVV10, optB88-vdW and RPBE are single points on those structures. optB88-vdW is close kin to rev-vdW-DF2, so their agreement shows little. RPBE has no dispersion, so it binds large fragments too weakly, to the slab and to each other. A star marks what is adsorbed. Energies are electronic, with no zero-point energy unless they say so. PET-MAD ran with D3 dispersion. The slab is Al64Cu24, with its lowest 48 atoms held, in a cell of 1.46 nm² by 25 Å, with a dipole correction. Its k-mesh is 3×3 for structures and 3×3 for energies, which are extrapolated from a Gaussian smearing of 0.2 eV. Each energy had a search for lower electronic states. rev-vdW-DF2's also tested for a magnet, and the other methods have spin only where it found one. In a bond or a structure the slab's atoms are marked (s) and the layer's (l), and z is from the slab's highest atom under the layer alone. Atoms count as bonded within 1.22 times the sum of their covalent radii plus 0.1 Å, and hollows of different stacking aren't told apart. Wavenumbers are with the slab held still, so by the reduced mass the stretch of a bond to one of its atoms is too low, by up to about half where that atom is much the lighter. The layer is held still too, so the stretch of a heavy atom's bond to one of its light atoms can be several times too low. The layer serves as the surface. Its atoms stay near their places in the lowest arrangement found in which all touch the slab, and none of the slab's moves by over about 1.8 Å. Each energy is taken against that layer alone. Whatever the equation names is added to the whole layer. Whether such a layer would form, or last at a process's temperature, isn't tested here. Each reactant and product is at its lowest found, in a cell of its own with the whole layer.", "the_layer_alone_in_rev-vdW-DF2": {"copies_by_their_bonds": {"Cu to 2 Al": 9, "Cu to 4 Al and 1 Cu": 8, "Cu to 1 Al": 6, "Cu to 3 Al": 5, "Cu to 7 Al and 1 Cu": 2, "Cu to 6 Al and 1 Cu": 1, "Cu to 6 Al and 2 Cu": 1}, "contacts_of_bonding_length_between_copies": {"Cu–Cu": 73}, "it_rebuilds_the_face": "It moves atoms of the slab by up to about 1.6 Å."}, "search": "The learned potential PET-MAD began 18 scans and 40 guesses with the bonds half made, and refined the lowest. DFT tried 3 of its lowest paths, and a lower one may exist. Moves between sites are taken to be faster than the step.", "known_errors": ["Against 15 barriers of small molecules on Ru, Rh, Ir and NiAl, derived from measurements (three are those of functionals that match molecular beams, one of them RPBE), the mean absolute error was 0.41 eV (46% of the mean size) in rev-vdW-DF2, 0.50 (55%) in r²SCAN+rVV10, 0.35 (39%) in optB88-vdW and 0.16 (18%) in RPBE. On average rev-vdW-DF2 put the 7 from the gas 0.56 eV (77%) too low, the 5 splittings on the surface 0.29 eV (31%) too low and the 3 recombinations 0.28 eV (22%) too high. In rev-vdW-DF2, 29 differences between them of over 0.2 eV (0.87 on average) were 58% off, and 86% had the right sign. So rev-vdW-DF2 missed our pass mark (0.2 eV and 25%, with differences under 50% off and 85% right in sign). RPBE met it. Trends between faces are barely tested. No measured case had a halogen, a precursor or a large ligand, or was on Mo or a silicide.", "In all 26 whole reactions that were checked against tabulated enthalpies (of metal halides, carbonyls and RuO₄), all four methods put the way from the gaseous precursor to the film too far uphill, by a mean 1.6 to 1.9 eV a molecule (47% to 57% of the mean size). Their spread doesn't show this error, and how it's shared among the steps is unknown.", "That check is of clean faces. Among spectators only two values were checked, water's binding among O on Ru and CO's barrier to burning among O on Rh (with 0.44 of a layer, against the measured 0.5), and the mean absolute error was 0.18 eV (20% of the mean size) in rev-vdW-DF2, 0.33 (37%) in r²SCAN+rVV10, 0.18 (21%) in optB88-vdW and 0.27 (30%) in RPBE. These are too few for a pass.", "A lower arrangement may exist. A fragment that is no step's reactant has seldom had such a start.", "Of 161 random states and tops on covered faces, a search twice as long from another seed found one lower by over 0.1 eV for 29 (18%), by 1.12 eV at most, and only a higher one for 25. It found one for 1 of the 2 that had none.", "In 14 random cases with no spin in the narrower cells, VASP's r²SCAN+rVV10 gave the saddles' heights over their two ends within 0.008 eV of this program's on average (1.0% of their mean size), and 0.04 eV at worst."], "outcome": "The top is a saddle that was converged on DFT's forces, with a negative curvature along its mode. DFT relaxations from its two sides gave the structures before and after it. Those could stop at 0.05 eV/Å, so either may be a shelf and no true minimum. The saddle's mode hardly changes the reacting Al–Cl distance, so it's mainly another motion, such as a turn, a slide or an approach to the slab.", "top_above_the_reactants_eV": {"covered": {"r²SCAN+rVV10": 0.26, "optB88-vdW": 1.05, "RPBE": 1.47}, "clean": {"rev-vdW-DF2": 0.28, "r²SCAN+rVV10": 0.33, "optB88-vdW": 0.28, "RPBE": 0.26}}, "top_above_the_free_molecule_eV": {"covered": {"r²SCAN+rVV10": -2.92, "optB88-vdW": -1.5, "RPBE": -0.05, "signs": "agree"}, "clean": {"rev-vdW-DF2": -1.55, "r²SCAN+rVV10": -1.47, "optB88-vdW": -1.64, "RPBE": -0.87}}, "rise_of_the_top_from_the_clean_face_eV": {"r²SCAN+rVV10": -1.45, "optB88-vdW": 0.14, "RPBE": 0.82, "signs": "differ"}, "rates": {"about": "By transition-state theory, at kT/h over the highest in free energy of the top and the two sides, with no tunnelling, diffusion or count of equivalent paths. Where two fragments meet, a constant is per site, and is to be multiplied by both coverages. The adsorbate's atoms vibrate harmonically on a rigid slab, with imaginary modes and those under 50 cm⁻¹ raised to that, which understates the entropy of what is loosely bound. They leave out the layer's own vibrations and the entropy of its arrangements. The products apart have no energy here, so no rise to them is counted.", "°C": [200, 300, 400], "forward": {"rev-vdW-DF2_zero_point_change_to_the_top_eV": -0.01, "rev-vdW-DF2_prefactor_over_the_top_at_300_°C_per_s": "2.4e+12", "log10_rate_constant_per_s": {"rev-vdW-DF2": [4.0, 5.5, 6.5], "r²SCAN+rVV10": [9.7, 10.2, 10.5], "optB88-vdW": [1.3, 3.3, 4.6], "RPBE": [-3.2, -0.5, 1.5], "range": [12.9, 10.7, 9.0], "range_without_RPBE": [8.4, 6.9, 5.9]}}, "from_the_gas": {"about": "Of an ideal gas that is trapped at every collision, and then either leaves or takes this step, on 15 sites a nm².", "collisions_per_site_and_s_at_10_Pa": [7000.0, 6400.0, 5900.0], "log10_chance_per_collision": {"rev-vdW-DF2": [0.0, 0.0, 0.0], "r²SCAN+rVV10": [0.0, 0.0, 0.0], "optB88-vdW": [0.0, 0.0, 0.0], "RPBE": [-4.4, -4.3, -4.2], "range": [4.4, 4.3, 4.2], "range_without_RPBE": [0.0, 0.0, 0.0]}}}, "in_rev-vdW-DF2": {"apart": {"AlCl3*": "Al to 5 Cu; Cl to 1 Cu (×3)", "Cl*": "Cl to 3 Cu"}, "along_the_path": {"before": {"eV_against_the_top_on_the_structures_mesh": -0.01, "parting_Al1–Cl4_Å": 2.24, "bonded": "Al to 4 Cu; Cl to 1 Cu (×3)"}, "top": {"eV_against_the_top_on_the_structures_mesh": 0.0, "parting_Al1–Cl4_Å": 2.25, "bonded": "Al to 4 Cu; Cl to 1 Cu (×3)"}, "after": {"eV_against_the_top_on_the_structures_mesh": -0.32, "parting_Al1–Cl4_Å": 3.99, "bonded": "Al to 4 Cu; Cl to 2 Cu; Cl to 3 Cu"}}, "at_the_top": {"bonds_to_the_slab_Å": {"Al1–Cu(l)": [2.44, 2.66, 2.68, 2.75], "Cl2–Cu(l)": [2.46], "Cl3–Cu(l)": [2.42], "Cl4–Cu(l)": [2.47]}, "own_bonds_Å": {"Al1–Cl2": 2.2, "Al1–Cl3": 2.26, "Al1–Cl4": 2.25}, "bader_charge_e": -0.06, "bader_charges_e": {"Al1": 2.1, "Cl2": -0.73, "Cl3": -0.71, "Cl4": -0.72}, "work_function_eV": {"the_layer_alone": 4.59, "with_it": 4.95}, "wavenumbers_cm-1": "35 43 63 103 119 123 137 154 209 340 356 426", "structure_Å": "Al1 0.00 0.00 3.31; Cl2 1.33 1.22 4.58; Cl3 0.18 -2.14 4.01; Cl4 -2.06 0.49 4.08; Cu(l) -2.14 0.36 1.61; Cu(l) 1.82 1.58 2.20; Cu(l) -0.81 -2.06 1.80; Cu(l) 0.29 0.09 0.89"}}, "doubts": ["Some of these results are doubtful; see the notes after them."], "notes_on_the_results": {"doubts": ["AlCl3* moves distant atoms of the slab or the layer by up to 1.44 Å, so its energy may include a change of the face itself.", "In rev-vdW-DF2 2 of 5 starts of AlCl3* didn't stay as they were. The lowest of those moved an atom of the surface by 1.7 Å, 0.34 eV below the given state, which may be short-lived.", "Cl* moves distant atoms of the slab or the layer by up to 1.59 Å, so its energy may include a change of the face itself.", "On a rigid slab the saddle has no imaginary mode, so its lowest one is left out of the rates.", "The top moves distant atoms of the slab or the layer by up to 0.9 Å, so its energy may include a change of the face itself.", "The layer itself may not last. In rev-vdW-DF2 a structure of it in which one of the slab's atoms left its site lay 0.98 eV lower, and was set aside."]}, "run_times": ["a search for a fragment's layers with the learned potential PET-MAD (123 atoms): 3,510 s on 16 vCPUs (AMD EPYC).", "anneals by molecular dynamics, and relaxations with a learned potential, and not DFT (120 atoms): 101 s on one shared H100.", "relaxations with a learned potential, and not DFT (120 atoms): 2 s on one shared H100.", "rev-vdW-DF2 relaxation of a slab in our DFT code, 4 runs (120 atoms): 137 to 275 s each on 32 vCPUs (AMD EPYC).", "rev-vdW-DF2 single point on a slab in our DFT code, with a search for lower electronic states, 6 runs (120 to 124 atoms): 57 to 1,927 s each on 16 vCPUs (AMD EPYC, Intel Xeon).", "a search for a fragment's poses with the learned potential PET-MAD (124 atoms): 1,418 s on 16 vCPUs (AMD EPYC).", "a search for a step's saddles with the learned potential PET-MAD (124 atoms): 1,250 s on 16 vCPUs (AMD EPYC).", "rev-vdW-DF2 search for a saddle and its ends in our DFT code, with the learned potential PET-MAD choosing the steps (124 atoms): 3,091 s on 32 vCPUs (Intel Xeon).", "r²SCAN+rVV10 single point on a slab in our DFT code, with a search for lower electronic states, 3 runs (120 to 124 atoms): 234 to 485 s each on 16 vCPUs (AMD EPYC, Intel Xeon).", "optB88-vdW single point on a slab in our DFT code, with a search for lower electronic states, 3 runs (120 to 124 atoms): 53 to 106 s each on 16 vCPUs (AMD EPYC, Intel Xeon).", "RPBE single point on a slab in our DFT code, with a search for lower electronic states, 3 runs (120 to 124 atoms): 50 to 189 s each on 16 vCPUs (AMD EPYC, Intel Xeon).", "rev-vdW-DF2 force constants of an adsorbate by finite differences in our DFT code (124 atoms): 2,438 s on 16 vCPUs (Intel Xeon).", "rev-vdW-DF2 relaxation of a slab in our DFT code (120 atoms): 560 s on 16 vCPUs (AMD EPYC)."]}